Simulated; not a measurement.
{"material": "amorphous SiO₂/largely crystalline HfO₂ with an oxide layer of 50% Ba and 50% Ca", "family": "dipole layers between amorphous silica and largely crystalline hafnia", "design": {"dopant": "Ca", "codopant": "Ba", "share": 50}, "added_cations_1e14_per_cm2": {"Ba": 3.63, "Ca": 3.63}, "method": "Learned potentials made this structure. NEP89 quenched the two films, and PET-MAD relaxed them, and then, with every mass set to 25 u, melted the middle of the stack at 5000 K, held it at 3200 K for 4.5 ps, cooled it to 1400 K in 9 ps and then to 100 K, and relaxed it. r²SCAN at 500 eV (PAW, Γ point, dipole correction) then relaxed it for up to 12 steps, towards 0.12 eV/Å. Atoms tagged 0 stayed where the potentials put them, and those tagged 2 moved as one body. The undoped stacks' and crystalline oxides' values were calculated beforehand in the DFT code, with the same PAW files. A threshold shift is the vacuum step of a blank, which is the same stack with a layer of HfO₂, less this stack's.", "check_against_measurements": "This method missed its check: for six elements, differences between mean shifts were 0.32 V off, where 0.25 was allowed and predicting no change gives 0.44. That supports a large change's direction, and not its size. The other quantities are unchecked. No measured shift was compared for Ba. No measured shift was compared for Ca.", "limits": "There is no silicon channel, gate metal or fixed charge, and the layer was put at the interface by hand. The potentials have no explicit long-range electrostatics. PET-MAD's energies favour large dipoles more than r²SCAN's do, so it probably exaggerates differences between layers. The slab's free faces can set its gap. The melt's height is fixed by an assumed volume for each oxide, which the added thickness mostly repeats.", "note": "This is one small glass. Its step scatters from glass to glass by 0.6 to 1.2 V, depending on the layer, so only the mean of many is a prediction. A state's shares are as the DFT code divides it among the atoms, and another division would give other shares.", "zero_of_the_shifts": "The blank only adds HfO₂ to HfO₂, which should shift nothing, yet its vacuum step lies 0.26 ± 0.05 V from that of the stack with no layer, for an unknown cause. So the zero of these shifts is unsure by about that much, and those from the blank were mostly more negative than the measured ones.", "threshold_shift_of_all_cells_V": {"mean": -1.093, "standard_error": 0.077, "cells": 128, "mean_from_the_stack_with_no_layer": -0.828}, "r2SCAN": {"vacuum_step_hafnia_less_silica_eV": -1.008, "slab_gap_eV": 4.069, "highest_filled_state_shares": {"O": 0.94, "Si": 0.01, "Hf": 0.02, "Ba": 0.01, "Ca": 0.02}, "lowest_empty_state_shares": {"O": 0.39, "Si": 0.0, "Hf": 0.61, "Ba": 0.0, "Ca": 0.0}, "threshold_shift_V": -0.846, "largest_force_left_eV_per_angstrom": 0.074, "dopants": {"Ba": {"effective_coordination_number": 5.27, "oxygen_bond_angstrom": 2.7, "share_of_its_oxygens_on_Si": 0.59, "share_of_its_oxygens_on_Hf": 0.5}, "Ca": {"effective_coordination_number": 4.95, "oxygen_bond_angstrom": 2.332, "share_of_its_oxygens_on_Si": 0.5, "share_of_its_oxygens_on_Hf": 0.56}}, "Si_O_Si_bridges": 44, "oxygens_on_one_Si": 9, "O_O_bonds": 0}, "structure_from_the_learned_potentials": {"cell_angstrom": [10.5, 10.5, 29.0], "elements": "O O O O O O O O O O Si O O Si O Si O Si Si Si O O Si O Si Si O O O O O O O O O Si Si Si Si O O O O Si Si Si Si O O O O O O Si O Si Si Si O Si Si O O O Si O O O O O O O Hf O O Hf O O O Hf Hf O Hf O Hf Hf Hf Hf O Hf O O Hf O O O Hf Hf Hf O O O O O O O O O O O O Hf Hf O Hf Hf O O O Hf O O Hf O O O O O Hf O O O O O O Hf O O Hf O O O O Hf O O O O Ba Ca Ca O O Ba Ca O Ba O Ba Ca", "tags": "0000001010011001100101110011100000010111111100110101001010111010101111111112112222111122112121221122222111122212112212111111212121221221221122221111111111111111", "positions_angstrom": [[5.554, 1.892, 6.146], [6.562, 4.452, 5.638], [10.26, 9.547, 7.583], [0.335, 1.472, 8.702], [4.855, 10.169, 7.51], [3.696, 0.195, 5.17], [8.082, 5.812, 11.799], [0.95, 10.071, 5.256], [2.386, 0.557, 11.875], [6.982, 8.707, 7.611], [5.445, 3.518, 6.44], [8.462, 10.305, 14.292], [7.016, 3.396, 12.274], [2.313, 3.588, 6.074], [0.058, 5.784, 7.849], [4.265, 6.341, 9.378], [1.67, 5.765, 12.042], [0.138, 5.9, 6.234], [1.889, 1.726, 8.306], [8.953, 9.46, 13.032], [4.656, 7.613, 8.415], [2.909, 5.584, 8.744], [2.567, 8.176, 15.336], [7.912, 4.02, 9.838], [2.177, 0.62, 5.63], [10.296, 10.442, 8.912], [6.564, 7.044, 13.662], [4.518, 2.284, 11.574], [9.634, 3.671, 11.818], [8.821, 9.131, 5.553], [3.919, 3.954, 5.982], [5.776, 3.847, 8.03], [0.394, 7.495, 5.884], [2.238, 0.575, 7.238], [6.264, 9.827, 5.37], [6.07, 2.019, 12.092], [7.304, 8.705, 5.998], [2.974, 1.93, 11.168], [1.218, 5.666, 9.06], [2.043, 6.869, 14.541], [8.729, 10.495, 9.445], [5.714, 5.603, 9.654], [5.95, 1.248, 13.476], [0.829, 4.27, 11.813], [7.601, 5.665, 6.08], [6.919, 4.729, 8.834], [7.446, 10.31, 10.42], [7.92, 9.51, 11.76], [7.612, 5.646, 7.702], [3.725, 6.908, 10.83], [9.173, 5.46, 5.633], [10.459, 10.054, 12.636], [2.057, 3.175, 7.621], [10.387, 9.056, 6.04], [0.724, 9.874, 10.117], [5.102, 0.3, 6.026], [8.034, 6.568, 13.265], [5.566, 8.991, 8.376], [0.708, 4.539, 10.098], [1.254, 9.894, 11.649], [8.17, 4.236, 11.422], [7.103, 7.134, 5.543], [9.135, 7.837, 13.32], [1.957, 2.213, 5.207], [2.124, 7.064, 11.201], [1.336, 4.87, 5.724], [6.127, 9.503, 9.83], [2.001, 8.487, 11.958], [2.083, 3.151, 11.687], [1.212, 7.106, 9.852], [2.881, 1.668, 9.575], [6.856, 1.238, 10.892], [5.102, 2.906, 18.306], [0.744, 4.088, 13.516], [8.386, 6.612, 19.892], [1.379, 7.223, 22.298], [6.651, 1.561, 18.102], [6.994, 4.178, 18.477], [8.378, 5.857, 23.774], [10.129, 4.558, 23.403], [4.881, 1.974, 22.301], [4.881, 5.854, 23.77], [10.343, 5.667, 19.619], [8.384, 1.703, 20.091], [1.22, 2.847, 18.279], [8.353, 8.129, 18.21], [6.627, 9.806, 23.4], [6.632, 4.561, 23.401], [6.306, 7.059, 18.114], [6.67, 0.208, 19.677], [6.627, 8.334, 22.008], [1.717, 4.641, 19.175], [1.378, 1.972, 22.302], [3.193, 7.35, 18.303], [1.378, 8.663, 23.823], [8.377, 0.604, 23.777], [4.852, 8.845, 17.576], [10.052, 0.222, 19.748], [10.127, 9.808, 23.401], [3.13, 3.083, 22.017], [10.129, 3.084, 22.015], [8.376, 8.663, 23.82], [4.882, 3.414, 23.827], [4.954, 1.738, 20.158], [1.332, 1.775, 20.123], [4.899, 6.95, 20.303], [3.195, 2.048, 18.318], [4.875, 0.604, 23.773], [10.129, 8.333, 22.011], [3.129, 8.335, 22.011], [10.137, 1.48, 18.127], [8.378, 7.222, 22.296], [3.184, 5.976, 19.704], [4.097, 7.775, 15.879], [4.878, 7.222, 22.296], [3.13, 4.558, 23.403], [1.28, 8.365, 16.37], [1.38, 5.853, 23.771], [8.359, 9.581, 20.038], [6.427, 5.801, 19.626], [1.366, 7.018, 20.197], [2.663, 9.664, 14.669], [1.411, 8.374, 18.41], [5.112, 10.208, 16.162], [8.38, 3.415, 23.827], [1.401, 9.745, 19.927], [10.126, 5.805, 21.815], [10.034, 9.395, 18.125], [8.379, 1.971, 22.303], [6.873, 9.493, 17.975], [1.378, 3.412, 23.83], [3.121, 0.556, 21.816], [10.409, 6.849, 18.092], [3.129, 5.807, 21.817], [10.124, 0.556, 21.818], [3.137, 0.464, 19.661], [4.878, 8.662, 23.824], [6.626, 0.556, 21.817], [8.405, 2.701, 18.13], [4.832, 9.755, 19.517], [1.376, 0.603, 23.775], [6.63, 5.806, 21.813], [6.632, 3.085, 22.014], [3.127, 9.809, 23.401], [8.439, 2.581, 16.151], [8.418, 7.538, 16.39], [4.918, 2.956, 16.349], [1.46, 2.557, 16.337], [2.946, 4.57, 14.279], [9.331, 3.38, 14.196], [6.716, 1.132, 15.63], [4.632, 4.667, 19.177], [9.872, 4.028, 18.576], [6.503, 5.746, 15.934], [3.33, 1.048, 16.124], [2.899, 9.917, 17.844], [5.05, 9.167, 13.521], [8.625, 5.489, 14.35], [0.041, 0.206, 15.828], [10.29, 6.794, 15.43]]}, "structure_after_r2SCAN": {"cell_angstrom": [10.5, 10.5, 29.0], "elements": "O O O O O O O O O O Si O O Si O Si O Si Si Si O O Si O Si Si O O O O O O O O O Si Si Si Si O O O O Si Si Si Si O O O O O O Si O Si Si Si O Si Si O O O Si O O O O O O O Hf O O Hf O O O Hf Hf O Hf O Hf Hf Hf Hf O Hf O O Hf O O O Hf Hf Hf O O O O O O O O O O O O Hf Hf O Hf Hf O O O Hf O O Hf O O O O O Hf O O O O O O Hf O O Hf O O O O Hf O O O O Ba Ca Ca O O Ba Ca O Ba O Ba Ca", "tags": "0000001010011001100101110011100000010111111100110101001010111010101111111112112222111122112121221122222111122212112212111111212121221221221122221111111111111111", "positions_angstrom": [[5.554, 1.892, 6.146], [6.562, 4.452, 5.638], [10.26, 9.547, 7.583], [0.335, 1.472, 8.702], [4.855, 10.169, 7.51], [3.696, 0.195, 5.17], [8.222, 5.801, 11.657], [0.95, 10.071, 5.256], [2.462, 0.53, 11.808], [6.982, 8.707, 7.611], [5.445, 3.518, 6.44], [8.621, 10.226, 14.267], [7.102, 3.405, 12.22], [2.313, 3.588, 6.074], [0.058, 5.784, 7.849], [4.268, 6.325, 9.364], [1.586, 5.748, 12.047], [0.138, 5.9, 6.234], [1.889, 1.726, 8.306], [9.072, 9.43, 12.966], [4.656, 7.613, 8.415], [2.931, 5.59, 8.679], [2.867, 8.083, 15.196], [7.938, 3.971, 9.769], [2.177, 0.62, 5.63], [10.296, 10.442, 8.912], [6.756, 7.023, 13.539], [4.602, 2.237, 11.557], [9.712, 3.624, 11.716], [8.821, 9.131, 5.553], [3.919, 3.954, 5.982], [5.776, 3.847, 8.03], [0.394, 7.495, 5.884], [2.238, 0.575, 7.238], [6.264, 9.827, 5.37], [6.162, 2.018, 12.068], [7.304, 8.705, 5.998], [3.062, 1.905, 11.122], [1.248, 5.638, 9.03], [2.348, 6.757, 14.433], [8.742, 10.484, 9.427], [5.728, 5.603, 9.657], [6.098, 1.26, 13.457], [0.897, 4.21, 11.772], [7.601, 5.665, 6.08], [6.919, 4.729, 8.834], [7.474, 10.295, 10.406], [7.974, 9.51, 11.746], [7.612, 5.646, 7.702], [3.708, 6.828, 10.827], [9.173, 5.46, 5.633], [10.545, 10.091, 12.573], [2.057, 3.175, 7.621], [10.387, 9.056, 6.04], [0.768, 9.852, 10.064], [5.102, 0.3, 6.026], [8.217, 6.544, 13.132], [5.566, 8.991, 8.376], [0.808, 4.472, 10.045], [1.327, 9.877, 11.583], [8.259, 4.214, 11.334], [7.103, 7.134, 5.543], [9.316, 7.81, 13.161], [1.957, 2.213, 5.207], [2.11, 7.012, 11.2], [1.336, 4.87, 5.724], [6.142, 9.498, 9.834], [2.012, 8.456, 11.917], [2.206, 3.145, 11.636], [1.218, 7.064, 9.839], [2.931, 1.655, 9.532], [6.924, 1.238, 10.859], [5.45, 2.85, 18.169], [0.821, 3.941, 13.461], [8.731, 6.546, 19.718], [1.734, 7.151, 22.138], [6.994, 1.495, 17.952], [7.337, 4.109, 18.335], [8.733, 5.785, 23.614], [10.484, 4.486, 23.243], [5.236, 1.902, 22.141], [5.236, 5.782, 23.61], [10.691, 5.61, 19.452], [8.736, 1.64, 19.93], [1.572, 2.793, 18.137], [8.687, 8.056, 18.047], [6.982, 9.735, 23.24], [6.986, 4.489, 23.241], [6.618, 6.992, 17.953], [7.012, 0.139, 19.523], [6.982, 8.262, 21.848], [2.068, 4.605, 18.962], [1.733, 1.9, 22.142], [3.525, 7.286, 18.147], [1.732, 8.591, 23.663], [8.732, 0.533, 23.618], [5.173, 8.759, 17.448], [10.392, 0.157, 19.588], [10.482, 9.736, 23.241], [3.485, 3.012, 21.857], [10.484, 3.012, 21.855], [8.731, 8.592, 23.66], [5.237, 3.342, 23.668], [5.311, 1.674, 20.006], [1.685, 1.724, 19.97], [5.247, 6.891, 20.14], [3.546, 1.97, 18.179], [5.23, 0.533, 23.613], [10.484, 8.262, 21.851], [3.484, 8.263, 21.851], [10.502, 1.418, 17.959], [8.733, 7.15, 22.136], [3.533, 5.92, 19.549], [4.396, 7.706, 15.746], [5.233, 7.15, 22.136], [3.485, 4.486, 23.243], [1.573, 8.298, 16.213], [1.734, 5.781, 23.612], [8.705, 9.52, 19.889], [6.767, 5.743, 19.465], [1.709, 6.958, 20.031], [2.953, 9.574, 14.527], [1.736, 8.313, 18.25], [5.418, 10.122, 16.042], [8.735, 3.343, 23.668], [1.735, 9.684, 19.774], [10.481, 5.733, 21.656], [10.365, 9.332, 17.967], [8.734, 1.9, 22.143], [7.207, 9.428, 17.83], [1.733, 3.34, 23.671], [3.476, 0.484, 21.657], [10.739, 6.772, 17.915], [3.484, 5.735, 21.657], [10.479, 0.484, 21.658], [3.472, 0.394, 19.507], [5.233, 8.59, 23.664], [6.981, 0.484, 21.657], [8.752, 2.636, 17.993], [5.166, 9.693, 19.37], [1.731, 0.532, 23.615], [6.985, 5.734, 21.653], [6.986, 3.013, 21.854], [3.482, 9.738, 23.241], [8.77, 2.469, 16.027], [8.711, 7.462, 16.236], [5.24, 2.941, 16.227], [1.862, 2.551, 16.193], [3.043, 4.342, 14.29], [9.378, 3.306, 14.051], [7.044, 1.004, 15.552], [4.976, 4.625, 19.001], [10.215, 3.952, 18.459], [6.669, 5.69, 15.776], [3.684, 0.973, 15.988], [3.219, 9.847, 17.694], [5.301, 9.128, 13.398], [8.802, 5.454, 14.195], [0.358, 0.154, 15.649], [10.559, 6.715, 15.273]]}, "run_times": ["melt and quench of 2 cells with the learned potential PET-MAD, 64 runs (160 atoms): 1,966 to 6,242 s each on 4 vCPUs (AMD EPYC, Intel Xeon).", "r²SCAN relaxation, 128 runs (160 atoms): 118 to 1,112 s each on 16 vCPUs (AMD EPYC, Intel Xeon).", "HSE06 single point, 4 runs (160 atoms): 519 to 1,405 s each on 16 vCPUs (AMD EPYC, Intel Xeon)."]}